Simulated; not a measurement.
{"formula": "KCuBr2F", "space_group": "P2_1/m", "property": "magnetic ground state among collinear orders", "method": {"name": "r²SCAN+rVV10", "program": "dft", "known_error": "On insulators without a U in our tests, it told rightly whether a magnet has a net moment or is an antiferromagnet in 124 of 135, missed measured ordered moments by 0.4 μB on average, and gave an order to 9 of 22 that really have none. Its competing phases and elements may have used any of our builds. Put on one zero, their energies agreed within 0.13 meV per atom in nine of ten, but about one magnetic run in fifty ended in another state."}, "notes": ["The moments are spins alone, and a site's is that within a sphere whose radius is about 0.4 of its atom's shortest bond.", "A label such as Br1 counts that element's sites, in the structure's order.", "Without a U, the gap in r²SCAN+rVV10 of a compound with moments on an open d shell can be several times too narrow."], "caution": "Some of these results are doubtful; see the notes after them.", "values": {"magnetic_order": "antiferromagnetic", "kind_of_order_is_decided_in_this_method": true, "net_moment_μB_per_formula_unit": 0.0, "site_moments_μB": {"Cu": [0.58, -0.58], "Br1": [0.12, -0.12], "Br2": [0.08, -0.08], "F": [0.07, -0.07]}, "list_of_orders": [{"order": "the ground state's order (spins opposed in none of the Cu–Cu pairs at 3.97 Å, all at 5.85 Å and none at 6.28 Å)", "energy_meV_per_magnetic_atom": -3.7}, {"order": "spins opposed in none of the Cu–Cu pairs at 3.97 Å, all at 5.85 Å and all at 6.28 Å", "energy_meV_per_magnetic_atom": -3.6}, {"order": "spins opposed in all of the Cu–Cu pairs at 3.97 Å, all at 5.85 Å and all at 6.28 Å", "energy_meV_per_magnetic_atom": -1.3}, {"order": "spins opposed in all of the Cu–Cu pairs at 3.97 Å, all at 5.85 Å and none at 6.28 Å", "energy_meV_per_magnetic_atom": -1.0}, {"order": "parallel spins", "energy_meV_per_magnetic_atom": 0}]}, "structure": {"cell": {"a": 6.965, "b": 4.235, "c": 8.071, "beta": 106.6}, "sites": [["K", "2e", 0.1089, 0.25, 0.3245], ["Cu", "2e", 0.3722, 0.25, 0.7897], ["Br", "2e", 0.6037, 0.25, 0.3736], ["Br", "2e", 0.7113, 0.25, 0.9526], ["F", "2e", 0.0988, 0.25, 0.688]], "relaxed_in": "r²SCAN+rVV10", "starting_structure": "a calculated one from the Alexandria database"}, "ground_state": {"method": "r²SCAN+rVV10", "program": "dft", "energy_above_hull_meV_per_atom": 43}, "notes_on_the_results": {"notes": ["By their coarse meshes of k-points, the list's energies can be several meV off.", "The crystal's relaxation moved far from the starting structure.", "Spins are parallel out to 4.23 Å, and opposed in all of the Cu–Cu pairs at 5.85 Å and in none at 6.28 Å. The spins form (101) layers 1.4 to 3.0 Å apart, two up and two down.", "This is the lowest state found from 16 collinear starts. The list's distances and energies, per Cu, are from rougher runs with fewer k-points, on the structure relaxed from parallel spins. With the full k-points, and relaxed only where that promised a gain, this state lies 3.4 meV per Cu below parallel spins. Relaxing this order promised next to no gain, so its structure is the one to which the parallel start relaxed. The list leaves out further states, from −0.5 up."]}}